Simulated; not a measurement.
{"material": "amorphous In₅₆Sn₄₄ oxide", "family": "amorphous oxide semiconductors", "design": {"base": "Sn", "second": "In", "second_percent": 56, "third": null, "third_percent": 0, "fourth": null, "fourth_percent": 0}, "nominal_atomic_percent": {"In": 20.59, "O": 63.24, "Sn": 16.18}, "method": "One cell of this glass, which learned potentials quenched from the melt and DFT then relaxed. One cell's values scatter about the glass's. Springs kept the hot anions from pairing. So fast a quench leaves more disorder than a real glass has, and the composition may really crystallise or unmix. VASP then calculated the cells in r²SCAN+rVV10 at one k-point, without spin. A cell counts as relaxed if no force is over 0.15 eV/Å. A learned potential proposes how the ions follow a strain or a field, and directions in which it slides are pinned. That can leave one cell's modulus a fifth too high. The moduli are Voigt's averages, an upper bound. Neighbours are counted within 1.32 times the cation's usual distance to its three nearest anions, and their means are over the cations. The mean bond length averages each kind of bond's median. The formation energy is from the elements' crystals and molecules, whose runs had their own cutoff and k-meshes, with no correction. The electrons' responses are plain r²SCAN's. ε∞ is from our DFT code, by perturbation theory on a 3×3×3 mesh, with the cells as VASP had relaxed them. The ions' part of κ is VASP's, with Born charges from a finite field at one k-point. The spectrum is VASP's, of independent electrons on a 3×3×3 mesh, with the empty bands raised by HSE06's shift. Tauc's line is fitted where α is 30,000 to 200,000 per cm, and no gap is given where it ends well below the cells' lowest transitions. The index is at 633 nm, from our DFT code's ε∞, with that spectrum's dispersion.", "check_against_measurements": {"summary": "Against measurements on dense films and bulk glasses of oxides and oxynitrides, this method's mean error, and its root-mean-square error in a change, were: density 1% low and 5% (45 cases); Young's modulus 18% low and 21% (29 cases); index 1% high and 3% (34 cases); dielectric constant κ 3% low and 37% (76 cases); Tauc gap 13% low and 23% (31 cases, and 1 with no value). Over amorphous materials of all sorts, they were 1% high and 2% for 50 bond lengths, and 1% high and 13% for 53 coordination numbers. No formation energy or thermal conductivity was compared. Those cases had ε∞ from VASP's finite field at one k-point, so the index and κ with our DFT code's ε∞ haven't been compared with measurements.", "properties": {"density": {"bar": "met", "least_change_taken_as_resolved": "12%"}, "Young's modulus": {"bar": "missed, with an error in a change of 21% (23% among films), against a bar of 11% and 64% for predicting no change", "least_change_taken_as_resolved": "26%"}, "refractive index": {"bar": "missed, with an error in a change of 4.1% among films, against a bar of 3.5% and 19% for predicting no change", "least_change_taken_as_resolved": "7%"}, "dielectric constant κ": {"bar": "missed, with an error in a change of 37% (45% among films), against a bar of 15% and 90% for predicting no change", "least_change_taken_as_resolved": "57%"}, "mean bond length": {"bar": "missed, with an error in a change of 2.7% among films, against a bar of 2% and 22% for predicting no change", "least_change_taken_as_resolved": "4%"}, "mean coordination number": {"bar": "missed, with an error in a change of 13% (15% among films), against a bar of 10% and 69% for predicting no change", "least_change_taken_as_resolved": "17%"}}}, "atoms_in_the_cell": {"In": 20, "O": 62, "Sn": 16}, "density_g_per_cm3": 6.938, "youngs_modulus_gpa": 140.996, "mean_coordination": 5.972, "mean_bond_length_angstrom": 2.131, "formation_energy_ev_per_atom": -1.812, "static_dielectric_constant": 15.094, "refractive_index": 2.174, "bulk_modulus_gpa": 113.554, "shear_modulus_gpa": 54.521, "electronic_dielectric_constant": 4.454, "hse06_gap_between_levels_at_gamma_ev": 2.14, "failures": [], "structure_from_the_learned_potential": {"cubic_cell_side_angstrom": 10.77, "positions_angstrom": {"In": [[7.858, 7.331, 9.306], [9.657, 2.889, 5.42], [7.975, 5.987, 6.285], [10.487, 0.416, 3.365], [5.18, 8.521, 8.074], [9.789, 4.313, 8.496], [4.261, 6.083, 5.344], [10.145, 6.01, 0.712], [1.564, 9.028, 1.102], [2.198, 4.375, 10.505], [2.172, 6.474, 3.007], [9.929, 8.081, 3.515], [1.936, 2.446, 7.721], [4.742, 3.723, 2.769], [7.427, 3.968, 0.428], [0.231, 3.547, 2.782], [7.904, 1.047, 8.476], [8.981, 9.639, 0.389], [4.739, 0.679, 6.429], [1.991, 8.529, 5.955]], "O": [[9.413, 9.908, 4.879], [6.621, 9.915, 3.994], [8.229, 7.531, 4.763], [8.311, 3.877, 6.711], [2.369, 5.222, 4.71], [3.57, 2.681, 0.289], [8.557, 10.028, 7.462], [1.096, 0.517, 8.064], [3.132, 2.362, 3.024], [8.782, 6.913, 2.148], [3.468, 3.83, 8.541], [1.201, 4.864, 1.559], [0.648, 2.094, 4.324], [8.528, 5.475, 10.014], [3.34, 8.09, 1.833], [6.259, 1.053, 9.975], [3.538, 5.948, 10.245], [4.866, 4.161, 4.793], [4.24, 6.847, 7.298], [10.234, 9.644, 2.019], [0.784, 3.018, 9.568], [0.485, 3.793, 6.908], [3.138, 1.991, 6.038], [1.127, 10.452, 5.314], [9.547, 0.443, 9.98], [5.815, 4.068, 9.853], [8.625, 2.841, 9.545], [3.352, 9.51, 7.251], [4.43, 9.478, 9.811], [1.725, 8.476, 9.752], [9.84, 6.136, 7.324], [6.374, 5.51, 1.567], [8.878, 1.777, 3.63], [9.778, 7.903, 10.066], [7.228, 7.668, 7.306], [0.58, 1.814, 1.554], [10.266, 4.666, 4.412], [2.002, 0.037, 0.051], [3.617, 1.124, 8.517], [5.618, 7.245, 4.08], [0.626, 7.299, 4.702], [6.03, 5.086, 7.065], [6.278, 1.733, 4.925], [9.45, 3.735, 1.187], [1.896, 10.668, 2.769], [7.302, 9.233, 10.019], [1.728, 6.618, 7.187], [6.024, 2.139, 7.535], [6.035, 9.948, 6.839], [4.595, 0.054, 1.806], [7.491, 0.026, 1.499], [0.289, 8.76, 7.262], [7.412, 4.903, 4.52], [0.624, 7.367, 1.907], [3.282, 7.88, 4.465], [5.786, 6.943, 9.69], [9.515, 1.557, 6.962], [5.862, 8.369, 1.606], [4.032, 10.554, 4.577], [0.529, 5.615, 9.699], [6.395, 2.691, 2.036], [3.873, 5.5, 2.201]], "Sn": [[7.03, 1.068, 3.165], [2.576, 10.178, 8.983], [4.697, 9.038, 3.339], [7.613, 9.268, 5.774], [4.78, 5.441, 8.649], [4.866, 2.385, 9.382], [0.719, 5.547, 5.827], [7.186, 6.393, 3.21], [10.183, 2.147, 10.731], [6.396, 3.473, 5.923], [0.484, 7.337, 8.637], [4.769, 6.78, 0.862], [2.44, 1.029, 4.465], [2.832, 1.18, 1.431], [5.862, 10.136, 0.357], [10.422, 10.562, 6.795]]}}, "structure_relaxed_by_dft": {"cubic_cell_side_angstrom": 10.748, "positions_angstrom": {"In": [[7.856, 7.313, 9.255], [9.619, 2.881, 5.407], [7.958, 5.971, 6.249], [10.464, 0.418, 3.356], [5.185, 8.523, 8.069], [9.75, 4.294, 8.479], [4.24, 6.067, 5.337], [10.123, 5.995, 0.706], [1.56, 9.014, 1.097], [2.2, 4.369, 10.48], [2.174, 6.453, 2.984], [9.915, 8.067, 3.5], [1.921, 2.453, 7.709], [4.734, 3.712, 2.771], [7.415, 3.955, 0.422], [0.244, 3.549, 2.78], [7.879, 1.001, 8.468], [8.962, 9.596, 0.389], [4.719, 0.676, 6.429], [2.005, 8.514, 5.942]], "O": [[9.389, 9.892, 4.866], [6.6, 9.891, 4.002], [8.218, 7.512, 4.741], [8.284, 3.871, 6.706], [2.347, 5.193, 4.688], [3.574, 2.681, 0.296], [8.57, 9.96, 7.465], [1.09, 0.525, 8.048], [3.126, 2.357, 3.024], [8.763, 6.909, 2.124], [3.45, 3.836, 8.52], [1.218, 4.858, 1.559], [0.638, 2.1, 4.322], [8.507, 5.459, 9.984], [3.347, 8.083, 1.81], [6.243, 1.054, 9.965], [3.524, 5.957, 10.221], [4.836, 4.142, 4.799], [4.23, 6.86, 7.278], [10.221, 9.628, 2.01], [0.783, 3.0, 9.556], [0.46, 3.784, 6.89], [3.123, 1.995, 6.035], [1.124, 10.431, 5.299], [9.542, 0.416, 9.96], [5.798, 4.076, 9.83], [8.594, 2.812, 9.533], [3.365, 9.509, 7.235], [4.414, 9.46, 9.807], [1.727, 8.455, 9.738], [9.807, 6.141, 7.318], [6.375, 5.511, 1.538], [8.847, 1.766, 3.625], [9.765, 7.876, 10.052], [7.197, 7.651, 7.261], [0.587, 1.811, 1.557], [10.219, 4.669, 4.399], [1.991, 0.05, 0.047], [3.603, 1.127, 8.513], [5.611, 7.229, 4.079], [0.616, 7.292, 4.704], [6.011, 5.082, 7.054], [6.254, 1.727, 4.915], [9.438, 3.73, 1.193], [1.9, 10.636, 2.765], [7.284, 9.218, 9.972], [1.736, 6.58, 7.173], [6.003, 2.142, 7.528], [6.062, 9.972, 6.862], [4.596, 0.057, 1.819], [7.491, 0.02, 1.497], [0.33, 8.752, 7.267], [7.385, 4.874, 4.487], [0.622, 7.349, 1.898], [3.271, 7.86, 4.438], [5.787, 6.936, 9.666], [9.463, 1.543, 6.95], [5.873, 8.355, 1.606], [4.015, 10.526, 4.584], [0.53, 5.588, 9.678], [6.384, 2.684, 2.027], [3.885, 5.493, 2.197]], "Sn": [[7.002, 1.062, 3.156], [2.565, 10.16, 8.965], [4.689, 9.025, 3.333], [7.602, 9.247, 5.768], [4.76, 5.447, 8.627], [4.859, 2.39, 9.361], [0.704, 5.537, 5.808], [7.17, 6.38, 3.19], [10.162, 2.126, 10.709], [6.37, 3.463, 5.921], [0.493, 7.311, 8.621], [4.774, 6.773, 0.85], [2.432, 1.033, 4.459], [2.827, 1.18, 1.43], [5.855, 10.114, 0.358], [10.407, 10.541, 6.781]]}}, "run_times": ["melt and quench on the learned potential PET-MAD-S 1.6, 3 runs (98 atoms): 7,139 to 14,833 s each on 4 vCPUs (Intel Xeon).", "r²SCAN response to a field in our DFT code, 4 runs (98 to 103 atoms): 30 to 37 s each on one H100."]}